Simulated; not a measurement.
{"material": "Ru(0001) on CdF₂(111) (fluorite structure)", "family": "metal films on oxides and halides", "design": {"metal": "Ru(0001)", "substrate": "CdF2(111)"}, "interface": "Ru(0001) on CdF₂(111) (fluorite structure)", "metal_structure": "hcp", "model": "A clean film on a clean face, at 0 K. It is strained to a common cell with at least six of its atoms to a layer, and never to a smaller one or a multiple of that, even where the two lattices match, so it usually meets the face at many different sites. The work of adhesion is the work to part them, or twice the metal's surface energy if that is less. The contact angle follows from it by the Young–Dupré equation.", "method": "r²SCAN+rVV10 with PAW at 450 eV, in the DFT code. The learned potential PET-MAD searched for the face's reconstruction and the film's placing, and DFT relaxed the lowest that it found, with the ceramic's lower half held and the film's outer layers rigid. There is no dipole correction. Each material's crystal and surface energy, and an insulator's band edges, were calculated once beforehand, and aren't among this design's timed runs.", "check_against_measurements": {"summary": "The work of adhesion was compared with published wetting, mostly read at second hand (Harding 1970, Ogino 1973, Li 1992, Gladkikh 2015, and others). Nearly all is of liquid drops, whose works were divided by 0.78, the median ratio of the liquids' measured tensions to the calculated surface energies. On 46 pairs, changes were 0.73 J/m² off, against 0.84 for predicting none, but changes of substrate alone were no better than predicting none, and Fe, Co and Ni on silica came out about 1 J/m² too low. So the least change is supported only for a change of metal. A single contact angle, fitted to all pairs, does better, at 0.60. Pairs that reacted in the laboratory were left out, though some are allowed here, such as Ti on MgO. The angle was not scored, and the height and the barrier are unchecked. Three pairs that were found later, on Y₂O₃ and BaTiO₃, were missed by 0.4 to 0.6 J/m², and leave those figures nearly as they are. Only 16 of the listed crystals were compared, so the rest are unchecked, as are films of Sb, Bi and compounds.", "properties": {"work of adhesion": {"bar": "missed, with an error in a change of 0.73 J/m² where at most 0.45 was allowed, and 73% of signs right where 80% were needed", "least_change_taken_as_resolved": "0.8 J/m²"}}, "failed": {"a work of adhesion's change between two substrates": "an error in a change of 0.68 J/m², against a bar of 0.45 and 0.60 for predicting no change"}}, "known_limit": "The work to part is the strained film's, while the metal's surface energy is the unstrained one. The contact angle, the cap on the work of adhesion and any interface energy therefore mix the two, and may be biased where the strain changes the film's area by over 5%, as it does in this cell. The size of that bias wasn't calculated.", "warnings": ["A barrier below about 1 eV may be no barrier at all, since r²SCAN's Fermi level stops near its own conduction edge, which lies up to 0.8 eV below HSE06's."], "work_of_adhesion_J_per_m2": 1.16, "work_to_part_J_per_m2": 1.16, "work_to_part_before_sides_relax_J_per_m2": 1.89, "work_to_part_by_PET_MAD_J_per_m2": 0.77, "contact_angle_degrees": 130, "metal_surface_energy_J_per_m2": 3.24, "ceramic_surface_energy_mean_of_both_faces_J_per_m2": 0.61, "first_layer_above_highest_ceramic_atom_angstrom": 2.1, "first_layer_to_nearest_ceramic_atom": {"Ru–F": {"least_angstrom": 2.13, "mean_angstrom": 2.62}, "Ru–Cd": {"least_angstrom": 2.98, "mean_angstrom": 3.35}}, "in_the_top_angstrom_of_a_cell_of_the_bare_face": "1 F and 1 Cd", "area_angstrom2": 87.2, "film_principal_strains": [0.0326, 0.0326], "angle_as_laid_between_film_shortest_in_plane_bond_and_face_shortest_repeat_degrees": 5.2, "k_mesh": [3, 3, 1], "electron_barrier_with_HSE06_edges_eV": 0.63, "ceramic_HSE06_gap_on_its_mesh_eV": 5.28, "barrier_range_over_the_middle_atoms_eV": 1.12, "barrier_definition": "The bulk's HSE06 conduction edge, lined up on the electrostatic potential at the slab's middle atoms, less the slab's r²SCAN+rVV10 Fermi level. The range is the span of those atoms' line-ups. That span is between single sites of a thin, relaxed slab, and isn't the mean's error. In 173 test designs the innermost atoms alone moved the mean by at most about 0.25 eV.", "bulk_HSE06_and_r2SCAN_edges_seconds_on_16_CPUs": 9, "crystals": ["CdF₂ is indexed in Fm-3m, with a = 5.364 Å, as DFT relaxed it. It started from the Crystallography Open Database's entry 9009006, which PET-MAD relaxed first."], "structure_relaxed_by_PET_MAD": {"cell_angstrom": [[-1.897, 9.855, 0.0], [-7.586, -6.57, 0.0], [0.0, 0.0, 27.529]], "elements": ["F", "F", "F", "F", "F", "F", "F", "Cd", "Cd", "Cd", "Cd", "Cd", "Cd", "Cd", "F", "F", "F", "F", "F", "F", "F", "F", "F", "F", "F", "F", "F", "F", "Cd", "Cd", "Cd", "Cd", "Cd", "Cd", "Cd", "F", "F", "F", "F", "F", "F", "F", "F", "F", "F", "F", "F", "F", "F", "Cd", "Cd", "Cd", "Cd", "Cd", "Cd", "Cd", "F", "F", "F", "F", "F", "F", "F", "Ru", "Ru", "Ru", "Ru", "Ru", "Ru", "Ru", "Ru", "Ru", "Ru", "Ru", "Ru", "Ru", "Ru", "Ru", "Ru", "Ru", "Ru", "Ru", "Ru", "Ru", "Ru", "Ru", "Ru", "Ru", "Ru", "Ru", "Ru", "Ru", "Ru", "Ru", "Ru", "Ru", "Ru", "Ru", "Ru", "Ru", "Ru", "Ru", "Ru", "Ru", "Ru", "Ru", "Ru", "Ru", "Ru", "Ru", "Ru", "Ru", "Ru", "Ru", "Ru"], "positions_angstrom": [[-3.796, 2.188, 5.5], [-1.899, 5.473, 5.5], [-7.589, 2.188, 5.5], [-1.899, -1.097, 5.5], [-7.589, -4.382, 5.5], [-5.692, -1.097, 5.5], [-5.692, 5.473, 5.5], [-5.692, 1.092, 6.283], [-3.796, 4.377, 6.283], [-1.899, 7.662, 6.283], [-3.796, -2.193, 6.283], [-1.899, 1.092, 6.283], [-7.589, -2.193, 6.283], [-7.589, 4.377, 6.283], [-7.588, -0.002, 7.06], [-5.692, 3.282, 7.06], [-3.795, 6.568, 7.06], [-5.692, -3.288, 7.06], [-3.795, -0.002, 7.06], [-1.899, 3.282, 7.06], [-1.899, 9.853, 7.06], [-5.691, 1.094, 8.609], [-3.794, 4.379, 8.609], [-1.897, 7.664, 8.609], [-3.794, -2.191, 8.609], [-1.897, 1.094, 8.609], [-7.587, -2.191, 8.609], [-7.587, 4.379, 8.609], [-7.586, 0.0, 9.387], [-5.69, 3.285, 9.387], [-3.793, 6.57, 9.387], [-5.69, -3.285, 9.387], [-3.793, 0.0, 9.387], [-1.897, 3.285, 9.387], [0.0, 0.0, 9.387], [-3.914, 2.136, 10.381], [-1.962, 5.516, 10.194], [-7.573, 2.325, 10.384], [-1.897, -1.095, 10.178], [-7.589, -4.457, 10.194], [-5.621, -1.058, 10.193], [-5.581, 5.398, 10.382], [-7.568, -0.023, 11.644], [-5.689, 3.287, 12.221], [-3.814, 6.712, 12.16], [-5.718, -3.288, 11.646], [-3.664, -0.047, 12.158], [-1.885, 3.315, 11.647], [-2.004, 9.772, 12.163], [-3.801, 2.15, 12.68], [-1.862, 5.455, 12.409], [-7.617, 2.224, 12.683], [-1.898, -1.09, 13.306], [-7.583, -4.332, 12.408], [-5.729, -1.112, 12.407], [-5.645, 5.491, 12.684], [-5.895, 0.8, 13.562], [-3.435, 4.359, 13.568], [-1.399, 7.247, 13.631], [-4.407, -2.406, 13.63], [-1.778, 1.742, 13.634], [-7.587, -2.185, 13.474], [-7.743, 4.711, 13.569], [-9.946, 2.865, 15.77], [-8.262, 5.105, 15.713], [-11.11, 5.372, 15.737], [-3.938, 7.21, 15.772], [-6.664, 7.43, 15.735], [-9.481, 7.683, 15.669], [-4.739, 14.484, 15.712], [-5.077, 9.69, 15.772], [-7.858, 10.031, 15.713], [-10.668, 10.252, 15.735], [-6.276, 12.231, 15.792], [-7.142, 2.637, 15.792], [-5.54, 4.9, 15.792], [-8.454, 3.574, 17.785], [-6.872, 5.839, 17.765], [-9.617, 6.086, 17.719], [-10.058, 1.275, 17.783], [-5.256, 8.1, 17.784], [-8.03, 8.361, 17.718], [-10.794, 8.597, 17.718], [-3.643, 10.383, 17.784], [-6.436, 10.622, 17.786], [-9.189, 10.861, 17.763], [-4.792, 12.914, 17.765], [-7.584, 13.157, 17.816], [-4.067, 5.561, 17.786], [-9.918, 2.882, 19.901], [-8.313, 5.156, 19.901], [-11.085, 5.409, 19.901], [-3.936, 7.178, 19.901], [-6.708, 7.431, 19.901], [-9.48, 7.683, 19.901], [-4.665, 14.506, 19.901], [-5.103, 9.705, 19.901], [-7.875, 9.958, 19.901], [-10.647, 10.21, 19.901], [-6.27, 12.232, 19.901], [-7.146, 2.629, 19.901], [-5.541, 4.904, 19.901], [-8.459, 3.556, 22.029], [-6.854, 5.83, 22.029], [-9.626, 6.083, 22.029], [-10.064, 1.282, 22.029], [-5.249, 8.104, 22.029], [-8.021, 8.357, 22.029], [-10.793, 8.61, 22.029], [-3.644, 10.379, 22.029], [-6.416, 10.631, 22.029], [-9.188, 10.884, 22.029], [-4.811, 12.906, 22.029], [-7.583, 13.158, 22.029], [-4.082, 5.578, 22.029]]}, "structure_relaxed_by_DFT": {"cell_angstrom": [[-1.897, 9.855, 0.0], [-7.586, -6.57, 0.0], [0.0, 0.0, 27.529]], "elements": ["F", "F", "F", "F", "F", "F", "F", "Cd", "Cd", "Cd", "Cd", "Cd", "Cd", "Cd", "F", "F", "F", "F", "F", "F", "F", "F", "F", "F", "F", "F", "F", "F", "Cd", "Cd", "Cd", "Cd", "Cd", "Cd", "Cd", "F", "F", "F", "F", "F", "F", "F", "F", "F", "F", "F", "F", "F", "F", "Cd", "Cd", "Cd", "Cd", "Cd", "Cd", "Cd", "F", "F", "F", "F", "F", "F", "F", "Ru", "Ru", "Ru", "Ru", "Ru", "Ru", "Ru", "Ru", "Ru", "Ru", "Ru", "Ru", "Ru", "Ru", "Ru", "Ru", "Ru", "Ru", "Ru", "Ru", "Ru", "Ru", "Ru", "Ru", "Ru", "Ru", "Ru", "Ru", "Ru", "Ru", "Ru", "Ru", "Ru", "Ru", "Ru", "Ru", "Ru", "Ru", "Ru", "Ru", "Ru", "Ru", "Ru", "Ru", "Ru", "Ru", "Ru", "Ru", "Ru", "Ru", "Ru", "Ru"], "positions_angstrom": [[-3.796, 2.188, 5.5], [-1.899, 5.473, 5.5], [-7.589, 2.188, 5.5], [-1.899, -1.097, 5.5], [-7.589, -4.382, 5.5], [-5.692, -1.097, 5.5], [-5.692, 5.473, 5.5], [-5.692, 1.092, 6.283], [-3.796, 4.377, 6.283], [-1.899, 7.662, 6.283], [-3.796, -2.193, 6.283], [-1.899, 1.092, 6.283], [-7.589, -2.193, 6.283], [-7.589, 4.377, 6.283], [-7.588, -0.002, 7.06], [-5.692, 3.282, 7.06], [-3.795, 6.568, 7.06], [-5.692, -3.288, 7.06], [-3.795, -0.002, 7.06], [-1.899, 3.282, 7.06], [-1.899, 9.853, 7.06], [-5.691, 1.094, 8.609], [-3.794, 4.379, 8.609], [-1.897, 7.664, 8.609], [-3.794, -2.191, 8.609], [-1.897, 1.094, 8.609], [-7.587, -2.191, 8.609], [-7.587, 4.379, 8.609], [-7.586, 0.0, 9.387], [-5.69, 3.285, 9.387], [-3.793, 6.57, 9.387], [-5.69, -3.285, 9.387], [-3.793, 0.0, 9.387], [-1.897, 3.285, 9.387], [0.0, 0.0, 9.387], [-3.865, 2.156, 10.302], [-1.941, 5.501, 10.091], [-7.581, 2.268, 10.303], [-1.896, -1.095, 10.08], [-7.589, -4.431, 10.092], [-5.645, -1.07, 10.091], [-5.626, 5.432, 10.301], [-7.567, -0.056, 11.593], [-5.689, 3.289, 11.968], [-3.79, 6.711, 11.911], [-5.75, -3.271, 11.593], [-3.674, -0.07, 11.911], [-1.861, 3.332, 11.593], [-2.019, 9.792, 11.911], [-3.87, 2.103, 12.727], [-1.846, 5.463, 12.331], [-7.626, 2.306, 12.73], [-1.896, -1.092, 13.117], [-7.602, -4.325, 12.33], [-5.728, -1.129, 12.331], [-5.574, 5.458, 12.728], [-5.914, 0.714, 13.501], [-3.346, 4.381, 13.504], [-1.448, 7.234, 13.542], [-4.395, -2.357, 13.543], [-1.745, 1.708, 13.545], [-7.588, -2.186, 13.431], [-7.81, 4.778, 13.505], [-9.928, 2.853, 15.648], [-8.26, 5.1, 15.63], [-11.123, 5.364, 15.643], [-3.953, 7.189, 15.648], [-6.66, 7.411, 15.643], [-9.483, 7.675, 15.6], [-4.738, 14.475, 15.63], [-5.082, 9.7, 15.647], [-7.863, 10.022, 15.629], [-10.665, 10.252, 15.642], [-6.271, 12.223, 15.666], [-7.151, 2.621, 15.666], [-5.543, 4.898, 15.667], [-8.456, 3.552, 17.65], [-6.859, 5.822, 17.642], [-9.627, 6.077, 17.61], [-10.065, 1.276, 17.639], [-5.252, 8.096, 17.639], [-8.025, 8.351, 17.61], [-10.795, 8.601, 17.61], [-3.648, 10.372, 17.639], [-6.424, 10.627, 17.649], [-9.188, 10.876, 17.642], [-4.814, 12.902, 17.643], [-7.586, 13.151, 17.688], [-4.084, 5.565, 17.65], [-9.92, 2.875, 19.72], [-8.315, 5.15, 19.72], [-11.087, 5.402, 19.72], [-3.938, 7.171, 19.72], [-6.71, 7.424, 19.72], [-9.482, 7.676, 19.72], [-4.668, 14.499, 19.72], [-5.105, 9.698, 19.72], [-7.877, 9.951, 19.72], [-10.649, 10.204, 19.72], [-6.273, 12.225, 19.72], [-7.148, 2.623, 19.72], [-5.543, 4.897, 19.72], [-8.461, 3.549, 21.848], [-6.856, 5.824, 21.848], [-9.628, 6.076, 21.848], [-10.066, 1.275, 21.848], [-5.251, 8.098, 21.848], [-8.023, 8.35, 21.848], [-10.795, 8.603, 21.848], [-3.646, 10.372, 21.848], [-6.418, 10.625, 21.848], [-9.19, 10.877, 21.848], [-4.814, 12.899, 21.848], [-7.586, 13.152, 21.848], [-4.084, 5.571, 21.848]]}, "notes_on_the_results": {"warnings": ["The ceramic's highest atom, from which the height is taken, is one F that stands 0.27 Å higher than the top of the bare face. It needn't have risen alone."]}, "run_times": ["search of a film's placings with PET-MAD (115 atoms): 83 s on 16 vCPUs (AMD EPYC).", "r²SCAN+rVV10 relaxation of a slab, 5 runs (52 to 115 atoms): 37 to 607 s each on 16 vCPUs (AMD EPYC, Intel Xeon).", "r²SCAN+rVV10 levels of a slab (115 atoms): 76 s on 16 vCPUs (AMD EPYC)."]}